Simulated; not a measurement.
{"formula": "BaAgZn", "space_group": "P-6m2", "property": "electric field gradients and quadrupole couplings", "method": {"name": "r²SCAN", "program": "dft", "known_error": "In our tests on 74 crystals, 83 quadrupole couplings of various elements lay typically 10% from the measured ones, and within 25% four times in five, though small ones can be far off."}, "notes": ["The gradients are for atoms at rest. Vzz is the tensor's principal value of largest size. A coupling is the size of eQVzz/h, for the isotope's tabulated quadrupole moment Q (Stone, IAEA, INDC(NDS)-0833, 2021)."], "caution": "Some of these results are doubtful; see the notes after them.", "structure": {"cell": {"a": 4.698, "c": 4.549}, "sites": [["Ba", "1a", 0, 0, 0], ["Ag", "1d", "1/3", "2/3", 0.5], ["Zn", "1f", "2/3", "1/3", 0.5]], "relaxed_in": "r²SCAN", "starting_structure": "a calculated one from the Alexandria database"}, "values": {"sites": {"Ba": {"Vzz_1e21_V_per_m2": -3.68, "asymmetry": 0.0, "isotope": "137Ba", "quadrupole_coupling_size_MHz": 21.0, "highest_NQR_line_MHz": 10.5}, "Ag": {"Vzz_1e21_V_per_m2": 9.37, "asymmetry": 0.0}, "Zn": {"Vzz_1e21_V_per_m2": 5.63, "asymmetry": 0.0, "Vzz_axis": "along c", "isotope": "67Zn", "quadrupole_coupling_size_MHz": 16.6, "highest_NQR_line_MHz": 4.99}}}, "ground_state": {"method": "r²SCAN", "program": "dft", "energy_above_hull_meV_per_atom": 20, "magnetic_order": "none"}, "notes_on_the_results": {"notes": ["At Ba and Ag, a coarser mesh of k-points may change the gradient by up to a quarter, or by 0.04 × 10²¹ V/m² where it is small.", "The remaining notes are on the crystal's structure and ground state.", "Learned potentials relaxed some other structures of this formula and put them higher, and DFT didn't calculate them, so one may still be lower."]}, "run_times": {"this_property": ["r²SCAN single point with electric field gradients (3 atoms, 14,400 k-points): 17 s on 16 vCPUs (AMD EPYC).", "r²SCAN single point with electric field gradients (3 atoms, 5,400 k-points): 29 s on 4 vCPUs (AMD EPYC).", "Together these used 6.5 vCPU-minutes."]}}